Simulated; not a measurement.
{"formula": "Rh4GaSb", "space_group": "Cmcm", "property": "Bader charges", "method": {"name": "r²SCAN, with Bader's analysis of the density", "program": "our DFT code", "known_error": "In our tests on over 100 crystals, our DFT code's and VASP's mean charges of an element differed by 0.01 e in the median, and by about 0.3 e at most, in perchlorates, where our DFT code's match a calculation with all the electrons."}, "notes": ["Sites are numbered by element in the order of the structure's list, and are given only where an element's atoms differ by 0.05 e or more.", "A Bader charge is not an oxidation state: in a salt it's usually smaller, and in an alloy it also counts how the atoms share the space.", "Our own script averages the atoms' charges, and gives any maximum of the density on a bond between two like atoms of a non-metal or metalloid to those atoms.", "Electrons between the atoms, as in an electride, count as an atom's unless the density has a maximum there.", "The values leave out spin–orbit coupling."], "structure": {"cell": {"a": 4.001, "b": 12.416, "c": 7.172}, "sites": [["Rh", "4a", 0, 0, 0], ["Rh", "4c", 0, 0.1566, 0.25], ["Rh", "8f", 0, 0.3425, 0.0221], ["Ga", "4c", 0, 0.518, 0.25], ["Sb", "4c", 0, 0.8123, 0.25]], "relaxed_in": "r²SCAN", "starting_structure": "a calculated one from the Alexandria database"}, "values": {"mean_charges_e": {"Rh": -0.33, "Ga": 0.68, "Sb": 0.66}, "charges_of_unlike_sites_e": {"Rh1": -0.3, "Rh2": -0.26, "Rh3": -0.39}, "mean_basin_volumes_Å3": {"Rh": 15.5, "Ga": 11.2, "Sb": 15.8}}, "ground_state": {"method": "r²SCAN", "program": "our DFT code", "energy_above_hull_meV_per_atom": 37, "magnetic_order": "none"}, "run_times": {"this_property": ["Our DFT code, r²SCAN single point with Bader charges (12 atoms, 480 k-points): 48 s on 4 vCPUs (AMD EPYC)."]}}